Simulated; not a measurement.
{"formula": "Cs2PtTeO6", "space_group": "P-3m1", "property": "lattice thermal conductivity", "of": {"temperature_K": 300}, "method": {"name": "the phonons' Boltzmann equation with three-phonon, four-phonon and isotope scattering, and wave-like tunnelling between branches, on forces from r²SCAN", "program": "The DFT code, phono3py 4.13 and FourPhonon 1.3, with our own scripts for the force constants and the isotopes' scattering", "known_error": "In our test of r²SCAN near 300 K on 7 crystals with such strongly damped phonons, it was typically a factor of 1.4 from the measured value, and mostly too low. Our tests used an earlier version of our scripts."}, "notes": ["The crystal is taken as perfectly ordered, and any mixing of its elements on one kind of site, as in a solid solution, would usually lower the conductivity, and greatly if their masses differ widely.", "The conductivity is a mean over directions, for the perfect lattice as it is at 0 K, whether or not that survives to this temperature.", "The force constants were fitted to the forces in 96 randomly displaced supercells, with Born charges found by perturbation theory with r²SCAN.", "The strongest bonds set the cubic forces' share, which says little of a loosely held atom.", "The carriers' medians are weighted by the heat that each mode carries, and that of the free path needn't be the product of the other two. These medians follow whichever modes still carry the heat, so more scattering can raise them.", "The carriers' speed along a direction is only its part that way, and the figures that name no direction are of the mean.", "Branches are counted from the lowest at each wavevector.", "The phonons' mesh has 891 wavevectors, and a listed mode's share of the heat is that of all its equivalent wavevectors together. The modes nearest Γ also stand for the longer waves that the mesh misses, so their shares, and those of the lowest frequencies, depend on the mesh. The four-phonon rates are sampled at random, so the lifetime and share of a mode that is scattered mostly that way can be far off.", "Tunnelling between branches is in the conductivity, and is left out of the shares of the heat and of the medians.", "The grains' walls are taken to scatter every phonon. The values by axis within one grain include tunnelling.", "Wavevectors q are in the reciprocal axes of the conventional cell.", "The values leave out spin–orbit coupling.", "The remaining notes are on the crystal's structure and ground state.", "In our tests on compounds of Rh, Ir, Pd, Pt or Au with oxygen or a halogen, the gap in r²SCAN was typically 30 to 50% narrower than HSE06's, which may itself be too wide.", "With spin–orbit coupling a gap in r²SCAN is usually too narrow, so it needn't be nearer the real one than the gap without."], "caution": "Some of these results are doubtful; see the notes after them.", "values": {"conductivity_W_per_m_K": 9.7, "conductivity_by_axis_W_per_m_K": {"a": 0.65, "b": 0.65, "c": 28}, "isotopically_pure_conductivity_W_per_m_K": 10, "conductivity_in_100_nm_grains_W_per_m_K": 7.0, "conductivity_by_axis_within_one_100_nm_grain_W_per_m_K": {"a": 0.56, "b": 0.56, "c": 20}, "frequency_below_which_heat_is_carried_in_100_nm_grains_cm-1": {"50%": 184, "90%": 333}, "percent_of_heat_by_the_lowest_three_branches_in_100_nm_grains": 4, "lattice_thermal_diffusivity_mm2_per_s": 5.8, "isochoric_heat_capacity_MJ_per_m3_K": 1.67, "heat_carriers": {"median_free_path_nm": 36, "median_speed_km_per_s": 7.3, "median_lifetime_ps": 5.4, "percent_of_heat_capacity_that_carries_half_the_heat": 2.0}, "heat_carriers_along_the_best_direction": {"median_speed_km_per_s": 7.4, "median_lifetime_ps": 5.4, "percent_of_heat_capacity_that_carries_half_the_heat": 1.8}, "heat_carriers_along_the_worst_direction": {"median_speed_km_per_s": 1.2, "median_lifetime_ps": 4.4, "percent_of_heat_capacity_that_carries_half_the_heat": 0.63}, "frequency_below_which_heat_is_carried_cm-1": {"50%": 184, "90%": 329}, "percent_of_heat_by_frequency_cm-1": {"0 to 200": 68, "200 to 250": 8, "250 to 300": 5, "300 to 350": 14, "350 to 400": 2, "over 400": 3}, "percent_of_heat_by_branch": {"1": 1, "2": 1, "3": 1, "4": 4, "5": 1, "6": 0, "7 to 30": 92}, "modes_that_carry_the_most_heat": [{"branch": 12, "at": "q = (1/3, 2/9, 4/11)", "equivalent_wavevectors": 12, "frequency_cm-1": 184, "speed_km_per_s": 7.5, "lifetime_ps": 13, "percent_of_heat": 2.5}, {"branch": 12, "at": "q = (4/9, 1/9, 4/11)", "equivalent_wavevectors": 12, "frequency_cm-1": 184, "speed_km_per_s": 7.5, "lifetime_ps": 13, "percent_of_heat": 2.5}, {"branch": 12, "at": "q = (2/9, 1/3, 4/11)", "equivalent_wavevectors": 12, "frequency_cm-1": 184, "speed_km_per_s": 7.5, "lifetime_ps": 13, "percent_of_heat": 2.5}, {"branch": 12, "at": "q = (1/3, 1/9, 4/11)", "equivalent_wavevectors": 12, "frequency_cm-1": 184, "speed_km_per_s": 7.5, "lifetime_ps": 13, "percent_of_heat": 2.4}, {"branch": 12, "at": "q = (2/9, 1/9, 4/11)", "equivalent_wavevectors": 12, "frequency_cm-1": 184, "speed_km_per_s": 7.5, "lifetime_ps": 12, "percent_of_heat": 2.3}, {"branch": 12, "at": "q = (1/9, 1/9, 4/11)", "equivalent_wavevectors": 12, "frequency_cm-1": 184, "speed_km_per_s": 7.4, "lifetime_ps": 12, "percent_of_heat": 2.2}, {"branch": 12, "at": "q = (2/9, 2/9, 4/11)", "equivalent_wavevectors": 12, "frequency_cm-1": 184, "speed_km_per_s": 7.5, "lifetime_ps": 11, "percent_of_heat": 2.0}, {"branch": 12, "at": "q = (1/9, 1/3, 4/11)", "equivalent_wavevectors": 12, "frequency_cm-1": 184, "speed_km_per_s": 7.5, "lifetime_ps": 10, "percent_of_heat": 1.9}], "heat_capacity_weighted_anharmonic_linewidth_percent_of_frequency": 4.7, "that_linewidth_without_four_phonon_scattering_percent": 1.9, "cubic_forces_at_classical_thermal_displacements_percent_of_harmonic": 15, "four_phonon_percent_of_heat_carrying_phonons_scattering": 19, "tunnelling_percent_of_conductivity": 2}, "structure": {"cell": {"a": 6.434, "c": 5.432}, "sites": [["Cs", "2d", "1/3", "2/3", 0.1992], ["Pt", "1a", 0, 0, 0], ["Te", "1b", 0, 0, 0.5], ["O", "6i", 0.1315, 0.8685, 0.7385]], "relaxed_in": "r²SCAN", "starting_structure": "a guess, made by putting other elements into another crystal's structure, and relaxing or resizing it with learned potentials"}, "ground_state": {"method": "r²SCAN", "program": "dft", "energy_above_hull_meV_per_atom": 0, "magnetic_order": "none"}, "notes_on_the_results": {"notes": ["The isotopes' scattering is by Tamura's formula, with each atom's density of modes from our own sum over 33,333 wavevectors, in place of phono3py's widths. The Boltzmann equation's time includes two further solutions that were made as checks.", "The mean conductivity may not be converged, since in the relaxation-time approximation it changes by 11% between a coarser mesh of phonons and this one.", "The conductivity would be 43% higher without four-phonon scattering, and 4% lower in the relaxation-time approximation. The rise without four-phonon scattering is more than those collisions' share suggests, partly since it rests on modes with little other scattering, which are sampled coarsely.", "By the fitted force constants, the lowest optical mode at Γ is 25 cm⁻¹, moving the atoms mostly along c, with 61% of its kinetic energy on Cs, 19% on Pt and 11% on Te; and the lowest mode of the waves that double the cell, at M, is 11 cm⁻¹, moving the atoms mostly along c, with 46% of its kinetic energy on Pt, 29% on Te and 22% on O. Under 40 cm⁻¹ the fit can be off by tens of cm⁻¹, and can hide a weak instability. A mode can be low because its atoms are heavy, so these shares needn't show which atom is held most loosely.", "At 300 K its phonons are strongly damped. Heat then also shifts their frequencies, which is left out, and can change the value by a third or more.", "In its harmonic spectrum, by frozen waves, a mode at Γ or on the zone's boundary is too soft, beside the calculation's noise, to be sure of its frequency or that it's real."]}, "run_times": {"this_property": ["Drawing of randomly displaced supercells: 2 s on 4 vCPUs (AMD EPYC).", "r²SCAN single point, 88 runs: from 15 s (30 atoms, 4 k-points) to 57 s (40 atoms, 2×2×2 k-mesh) on 4 vCPUs (Intel Xeon), summing to 44 min.", "r²SCAN single point, 12 runs (50 atoms): from 6 s to 21 s (both of those: 6 k-points) on 16 vCPUs, summing to 2.5 min.", "r²SCAN DFPT permittivity and Born charges with their ground state (10 atoms, 60 k-points, further k-points of its own for the field's response): 10 s on 16 vCPUs (AMD EPYC).", "phono3py and FourPhonon, phonon Boltzmann transport with three-phonon scattering and randomly sampled four-phonon processes, after a fit of force constants to given forces (10 atoms, 891 three-phonon q-points): 11 min on 16 vCPUs (AMD EPYC).", "Together these used 6.6 vCPU-hours."]}}